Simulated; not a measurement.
{"formula": "YAu3", "space_group": "Pmmn", "property": "an error bar on a formation energy", "method": {"name": "BEEF-vdW's ensemble, starting from the crystal as relaxed in r²SCAN", "program": "VASP 6.6.1", "settings": {"compare": "elements"}, "run_in": "BEEF-vdW", "as_run": ["Energies in BEEF-vdW, by VASP. Each spread is one standard deviation over its ensemble of functionals, with the structures and densities held.", "The crystal was relaxed again in BEEF-vdW, and its volume grew by 5.2%."], "by_quantity": ["formation energy: BEEF-vdW, with its ensemble's spread"], "in_general": "The crystal, its elements and competing phases are relaxed in BEEF-vdW, which has an ensemble of variants (Wellendorff et al., 2012). All variants are GGAs with the same dispersion, so their spread misses shared errors. Of our 124 nonmagnetic compounds, 65% had a measured enthalpy within one spread. BEEF-vdW's formation enthalpies averaged 0.18 eV per atom too shallow for insulators, 0.12 for carbides, nitrides and borides, and about right for intermetallics. VASP gives the energies, their parts, forces and stresses, and ASE makes the ensemble's members from the parts. Our own scripts step the structures to their minima, take differences between phases, and work out the members' spread and shares."}, "notes": ["Energies in BEEF-vdW, by VASP. Each spread is one standard deviation over its ensemble of functionals, with the structures and densities held.", "It wasn't set against any competing phase."], "structure": {"origin_choice": 2, "cell": {"a": 5.017, "b": 6.195, "c": 5.105}, "sites": [["Y", "2a", 0.25, 0.25, 0.1559], ["Au", "2b", 0.25, 0.75, 0.1688], ["Au", "4e", 0.25, 0.5083, 0.6611]], "relaxed_in": "r²SCAN", "starting_structure": "a calculated one from the Materials Project"}, "values": {"formation_energy_in_BEEF-vdW_in_eV_per_atom": -0.717, "spread_of_the_formation_energy_over_BEEF-vdW's_ensemble_in_eV_per_atom": 0.108}, "notes_on_the_results": {"notes": ["The crystal was relaxed again in BEEF-vdW, and its volume grew by 5.2%.", "Formation energy: −0.717 eV per atom, with a spread of 0.108, from hcp Y (space group P6_3/mmc) and fcc Au (space group Fm-3m)."], "on_the_method": {"uncertainty_of_the_calculation": {"formation energy": "0.11 eV per atom"}}}, "run_times": {"this_calculation": ["VASP, BEEF-vdW single point, 2 runs (8 atoms): 39 s (36 k-points, light settings) and 1.9 min (256 k-points) on 16 vCPUs.", "The learned potential PET-OMat, finite-difference Hessian to precondition DFT's relaxation, 2 runs (8 atoms): 10 s each on 4 vCPUs (AMD EPYC).", "VASP, BEEF-vdW relaxation, 2 runs (8 atoms): 5.7 min (120 k-points, 5 steps) and 7.0 min (256 k-points, 4 steps) on 16 vCPUs (Intel Xeon).", "VASP, BEEF-vdW single point with its error ensemble, 3 runs: from 13 s (1 atom, 18×18×18 k-mesh) to 3.3 min (8 atoms, 256 k-points) on 16 vCPUs, summing to 4.1 min.", "Together these used 5.2 vCPU-hours."]}}